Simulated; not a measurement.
{"material": "amorphous Si₈₉Ge₁₁ oxide", "nominal_atomic_percent": {"Ge": 3.67, "O": 66.67, "Si": 29.67}, "how_its_cells_were_made": "The learned potential PET-MAD-S 1.6 cooled 6 melts of about 100 atoms (starting temperature 4400 to 4500 K) at 97 to 99 K/ps, with its pressure corrected to DFT's, to 45% of their starting temperature, and then to 300 K in a few ps. VASP, in r²SCAN+rVV10 without spin, then relaxed each glass's atoms and volume at 0 K. Springs kept the hot anions from pairing. So fast a quench leaves more disorder than a real glass has, and the composition may really crystallise or unmix.", "cell": "Number 4 of 6. One cell's values scatter about the glass's.", "atoms_in_the_cell": {"Ge": 4, "O": 68, "Si": 30}, "structure": {"method": "A learned potential's quench, last relaxed in r²SCAN+rVV10 by our DFT code.", "cubic_cell_side_angstrom": 11.436, "positions_angstrom": {"Ge": [[3.2, 8.54, 3.62], [4.91, 11.28, 0.11], [7.0, 5.81, 5.75], [10.49, 4.18, 0.43]], "O": [[2.01, 0.96, 4.17], [6.19, 7.39, 1.81], [8.26, 9.05, 8.14], [4.35, 5.4, 9.81], [10.68, 10.11, 10.55], [5.83, 1.73, 6.39], [1.64, 3.13, 5.55], [0.52, 3.57, 1.12], [3.18, 11.39, 0.06], [8.17, 2.94, 6.41], [7.17, 9.71, 2.37], [6.36, 2.87, 8.53], [9.27, 8.19, 0.24], [4.92, 7.98, 8.97], [8.59, 5.29, 5.26], [5.82, 10.14, 7.81], [10.6, 10.19, 5.84], [11.11, 1.33, 6.07], [0.52, 5.49, 8.26], [7.32, 6.85, 7.1], [9.93, 1.08, 10.14], [7.92, 0.71, 2.09], [1.2, 0.3, 9.93], [3.63, 6.34, 7.33], [5.34, 9.61, 0.47], [7.84, 0.24, 8.69], [9.71, 10.31, 1.59], [6.04, 0.9, 3.93], [6.07, 4.45, 6.35], [10.58, 3.8, 5.72], [1.26, 7.5, 6.78], [10.03, 7.11, 7.37], [1.6, 11.08, 6.47], [3.17, 7.31, 4.86], [4.73, 9.17, 3.1], [1.77, 9.32, 10.82], [8.83, 3.22, 3.76], [3.58, 8.91, 6.91], [7.94, 10.85, 6.31], [2.26, 9.82, 4.28], [5.29, 0.84, 1.46], [1.1, 6.93, 0.13], [11.18, 7.72, 2.18], [7.42, 1.93, 10.66], [10.88, 4.05, 10.16], [1.48, 5.66, 2.36], [8.69, 8.47, 5.59], [5.43, 0.57, 10.03], [9.14, 3.31, 1.11], [10.03, 5.8, 0.85], [10.93, 11.13, 8.14], [8.96, 10.68, 3.99], [3.47, 10.3, 9.1], [4.7, 2.99, 10.54], [7.57, 5.15, 2.31], [6.48, 6.62, 4.28], [2.17, 3.89, 9.68], [8.68, 7.35, 2.69], [2.41, 8.07, 2.15], [3.06, 4.39, 0.62], [8.18, 10.7, 11.01], [2.55, 7.19, 9.49], [0.45, 2.95, 7.95], [2.34, 3.29, 2.93], [4.06, 2.51, 4.66], [4.06, 11.44, 5.48], [6.69, 2.89, 2.23], [0.16, 7.91, 9.22]], "Si": [[3.55, 4.15, 10.52], [4.46, 9.37, 8.21], [0.26, 2.82, 6.34], [11.07, 11.43, 9.7], [5.82, 8.97, 1.9], [8.11, 3.64, 2.34], [0.01, 11.3, 6.63], [9.05, 10.05, 5.43], [7.23, 6.63, 2.81], [6.46, 1.32, 2.43], [8.62, 7.84, 7.09], [8.44, 10.69, 2.51], [5.95, 2.14, 9.92], [6.63, 3.01, 6.94], [2.41, 10.69, 10.28], [1.18, 7.12, 1.74], [7.42, 10.42, 7.78], [1.87, 4.22, 1.73], [9.45, 9.79, 0.09], [5.0, 1.27, 5.1], [0.66, 4.1, 9.07], [0.14, 7.0, 7.87], [9.04, 3.75, 5.28], [8.34, 0.67, 10.17], [2.5, 11.16, 5.11], [3.95, 6.67, 8.91], [9.78, 7.26, 1.5], [1.37, 7.87, 10.29], [2.87, 7.5, 6.45], [2.48, 2.51, 4.31]]}}, "density": {"method": "The volume that VASP's r²SCAN+rVV10 gave after the learned potential's quench.", "known_error": "It was 4% from the measured density (root mean square) in 45 oxide glasses and dense films.", "g_per_cm3": 2.47}, "thermal_conductivity": {"method": "Calculated by the harmonic theory of Allen and Feldman, in r²SCAN+rVV10 without spin, by our plane-wave PAW DFT code. That relaxed the cell's atoms again at its volume, to 0.003 eV/Å, and found its force constants by perturbation theory, at 500 eV and Γ. They were interpolated to 4×4×4 wavevectors, with the long-ranged forces of the Born charges. A mode's diffusivity sums its couplings to the others by the heat flux, and we gave that sum's delta function a Gaussian's standard deviation of 1.5 meV, which is four spacings of the lower half of the modes. The modes have Bose–Einstein statistics, and the structure is frozen at every temperature. Anharmonicity, the long free paths of sound waves, any electrons' heat and a film's interfaces are left out.", "known_error": "It usually reads low, and it failed its check on films. For about 55 bulk oxide glasses at room temperature, it gave a median 0.8 of the measured value, and 0.65 to 1.1 for eight in ten. About a quarter of those were measured as diffusivities, which we multiplied by our own heat capacities. For 19 oxide and nitride films the median was 0.8 too, but that range was 0.5 to 1.6, and it predicted the changes between one laboratory's films no better than assuming none. In–Zn and In–Ga–Zn oxides read 0.45 to 0.75, and no oxide of Hf or Zr could be checked. Other temperatures are nearly unchecked, and the cold values can be much lower still, as Si₃N₄'s was at 100 K.", "at_300_k_w_per_m_k": 0.829, "along_x_y_and_z_at_300_k_w_per_m_k": [0.936, 0.674, 0.876], "by_temperature_w_per_m_k": {"100 K": 0.436, "150 K": 0.592, "200 K": 0.697, "250 K": 0.772, "300 K": 0.829, "400 K": 0.907, "500 K": 0.957, "600 K": 0.99}}, "dielectric_response": {"method": "Perturbation theory in r²SCAN+rVV10 by our DFT code, on a shifted 2×2×2 mesh, with the ions' part from the harmonic modes at Γ. One soft mode can dominate that part in a cell.", "known_error": "These weren't themselves checked against measurements. In 356 oxide cells both constants were a median 2% above those of a method in VASP, whose static constant erred by about 25% against measured oxides. That one was 1.6 to 1.8 times too high for five of nine films with much La or Zr, and only 0.4 to 0.6 of the four highest measured constants, those of Nb₂O₅, SrTa₂O₆, LaLuO₃ and a bismuth borate.", "electronic_dielectric_constant": 2.23, "static_dielectric_constant": 4.05, "mean_born_charges_e": {"Ge": 3.2, "O": -1.61, "Si": 3.22}}, "run_times": ["r²SCAN+rVV10 relaxation, perturbation theory with a field and Allen–Feldman sums in our DFT code (102 atoms): 461 s on 16 vCPUs (AMD EPYC)."]}